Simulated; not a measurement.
{"reaction": "Zr(NH2)(OMe)3 → Zr(NH2)(OMe)2 + OMe", "what": "Loss of OMe from amidotrimethoxozirconium as a radical, in the gas", "ligands": {"NH2": "amido", "OMe": "methoxo"}, "about": "Each species is calculated as one uncharged molecule in vacuum, in its lowest form found, whatever its form in a real solid, liquid or vapour. Molecules are chosen to fill series, and some have never been made.", "series": ["Loss of OMe from M(NH2)(OMe)3 as a radical, in the gas", "Loss of X from Zr(NH2)X3 as a radical, in the gas", "Loss of OMe from Zr(OMe)3Z as a radical, in the gas"], "method": {"program": "The DFT code, in Gaussian basis sets, with all electrons and scalar relativity (X2C).", "structures": "Shapes, conformers and spins were searched with the learned potential OrbMol-v2. The lowest few of each spin were then relaxed in PBE0-D3(BJ), which also gave the harmonic vibrations. That used x2c-TZVPPall on C and H, and the energies' basis on other atoms.", "energies": "Single points on those structures, each with a search for lower electronic states, in x2c-TZVPPall (quadruple zeta from K on) with added diffuse functions, and with no counterpoise correction. Open shells are unrestricted, and so is a singlet where that lowers it. Each species has the spin that is lowest in ωB97M-V, which is the main method. ωB97M(2) is a double hybrid. Its second-order term can fail badly for a partly filled d shell, above all in the first row.", "CCSD(T)": "On restricted Hartree–Fock orbitals, in x2c-TZVPPall, plus MP2's change on going to x2c-QZVPPall with added diffuse functions. Hf to Hg instead have cc-pwCVTZ-PP and cc-pwCVQZ-PP, with core potentials. The valence is correlated, with any shells just under it, and the rest is frozen. It isn't extrapolated to a complete basis.", "thermal_terms": "An ideal gas at 1 bar, of rigid rotors with PBE0-D3(BJ)'s unscaled harmonic vibrations. The entropy of modes under about 100 cm⁻¹ is damped by Grimme's formula. Only one conformer counts, so entropies and free energies of floppy molecules are rough. All the methods share these terms, and the spin–orbit shift.", "charges_and_bond_orders": "Intrinsic charges and spin populations come from the DFT code's own form of intrinsic atomic orbitals, and bond orders are Wiberg–Mayer indices in similar orbitals.", "spin_orbit_coupling": "Its shift is that of self-consistent two-component PBE0, in a triple-zeta basis with spin–orbit core potentials on heavy atoms. A light degenerate radical has its first-order lowering instead, and a free F, Cl or Br atom has its hydride's shift plus that lowering (an atom's from the DFT code's built-in PBE atom)."}, "check_against_measurements": "This reaction counts as unchecked, as the check had too few cases like it. On 30 measured transition metals' bond enthalpies (nearly all to F, Cl or methyl, and none of them to Zr or Hf), ωB97M-V is off by a mean of 18 kJ/mol (4.8%), and passes the marks that were set beforehand.", "check_of_the_search": "Of 139 random reactions that were searched again, with 2.5 times the effort and other random starts, 0 of 263 species and 2 of 32 saddles came out over 4 kJ/mol lower. The largest fall in a barrier was 41 kJ/mol (13%). The reaction enthalpies moved by a mean of 0.1 kJ/mol (0.04%). That leaves out 1 whose repeat hadn't ended.", "products_less_reactants": {"enthalpy_at_298_K_kJ_per_mol": {"ωB97M-V": 464.5, "PBE0-D3(BJ)": 446.4, "r²SCAN-D4": 442.3, "ωB97M(2)": 467.6, "CCSD(T)": 471.6}, "agreement": "The 5 values agree on its sign. They span 29 kJ/mol, or 6% of ωB97M-V's.", "its_parts_kJ_per_mol": {"ωB97M-V electronic energy": 477.8, "spin–orbit shift": -0.8, "PBE0-D3(BJ) zero-point energy": -12.6, "heating to 298 K": 0.2}, "PBE0-D3(BJ)_entropy_at_298_K_J_per_mol_K": 159, "ωB97M-V_Gibbs_energy_at_1_bar_kJ_per_mol": {"298 K": 417, "500 K": 381, "700 K": 345}, "D3(BJ)_dispersion's_part_of_PBE0's_value_kJ_per_mol": 7.6}, "the_broken_bond_in_PBE0-D3(BJ)": {"ligand": "OMe", "distances_Å": {"Zr–O": 1.929}, "bond_order": 0.94, "relaxed_force_constant_N_per_m": 362, "ligand's_intrinsic_charge_e": -0.4, "ligand's_Bader_charge_e": -0.67, "electronic_energy_to_part_the_unrelaxed_fragments_kJ_per_mol": 493, "their_relaxation_afterwards_kJ_per_mol": {"the rest": -30, "the ligand": -4}}, "ceilings_on_the_rate": {"method": "A rough ceiling, as no path was searched: the equilibrium constant, times the rate at which the two products would rejoin if every collision of hard spheres 5 Å across did so, and at most kT/h. A barrier to rejoining, a change of spin or the need to line up makes the real rate lower, perhaps by powers of ten. It's the forward rate alone, in the high-pressure limit, so a small molecule at a reactor's pressure can be far slower, and a surface far faster. The rates aren't checked against measurements, and an error of 10 kJ/mol changes one 8-fold at 300 °C. The methods share their entropies, whose error can be tenfold too, and isn't in the spread.", "200 °C": {"log10_of_the_rate_per_s": {"ωB97M-V": -32.7, "PBE0-D3(BJ)": -30.7, "r²SCAN-D4": -30.3, "ωB97M(2)": -33.1, "CCSD(T)": -33.5}, "spread_across_methods_in_powers_of_ten": 3.2, "in_ωB97M-V": {"set_by": "the products' parting", "ΔH_kJ_per_mol": 463, "log10_of_the_prefactor_of_exp(−ΔH/RT)_per_s": 18.4}}, "300 °C": {"log10_of_the_rate_per_s": {"ωB97M-V": -23.7, "PBE0-D3(BJ)": -22.1, "r²SCAN-D4": -21.7, "ωB97M(2)": -24.0, "CCSD(T)": -24.4}, "spread_across_methods_in_powers_of_ten": 2.7, "in_ωB97M-V": {"set_by": "the products' parting", "ΔH_kJ_per_mol": 462, "log10_of_the_prefactor_of_exp(−ΔH/RT)_per_s": 18.4}}, "400 °C": {"log10_of_the_rate_per_s": {"ωB97M-V": -17.4, "PBE0-D3(BJ)": -16.0, "r²SCAN-D4": -15.7, "ωB97M(2)": -17.6, "CCSD(T)": -17.9}, "spread_across_methods_in_powers_of_ten": 2.3, "in_ωB97M-V": {"set_by": "the products' parting", "ΔH_kJ_per_mol": 461, "log10_of_the_prefactor_of_exp(−ΔH/RT)_per_s": 18.4}}}, "species": [{"species": "Zr(NH2)(OMe)3", "name": "amidotrimethoxozirconium", "formula": "C3H11NO3Zr", "spin": "singlet", "starts_relaxed": {"by the learned potential": 32, "by DFT, until clearly higher": 1}, "in_PBE0-D3(BJ)": {"bonds_to_the_centre": [{"ligand": "NH2", "count": 1, "distances_Å": {"Zr–N": 2.052}, "bond_order": 0.98, "relaxed_force_constant_N_per_m": 287, "ligand's_intrinsic_charge_e": -0.4}, {"ligand": "OMe", "count": 3, "distances_Å": {"Zr–O": 1.924}, "bond_order": 0.97, "relaxed_force_constant_N_per_m": 369, "ligand's_intrinsic_charge_e": -0.39}], "angles_degrees": {"N–Zr–O": [107, 111], "O–Zr–O": [109, 114]}, "centre's_charge_e": {"intrinsic": 1.59, "Bader": 2.61}, "dipole_moment_D": 0.39, "highest_filled_level_eV": -6.77, "orbital_gap_eV": 6.44, "zero_point_energy_kJ_per_mol": 388.7, "entropy_at_298_K_J_per_mol_K": 512, "strongest_harmonic_infrared_bands_[cm⁻¹,km/mol]": [[548, 159], [614, 179], [1210, 1377], [3002, 372], [3067, 195]], "atoms_Å": "Zr 0.000 0.000 0.000; N 0.255 -0.658 -1.927; H 1.061 -1.155 -2.277; H -0.399 -0.540 -2.687; C 2.915 0.469 1.473; O 1.757 0.247 0.742; H 3.109 1.541 1.581; H 3.777 0.017 0.971; H 2.836 0.032 2.474; C -1.840 2.740 0.068; O -1.063 1.602 -0.080; H -1.285 3.529 0.585; H -2.745 2.524 0.646; H -2.145 3.127 -0.911; C -1.625 -2.399 1.577; O -0.944 -1.315 1.048; H -1.723 -3.201 0.838; H -2.631 -2.107 1.898; H -1.096 -2.802 2.448"}}, {"species": "Zr(NH2)(OMe)2", "name": "amidodimethoxozirconium", "formula": "C2H8NO2Zr", "spin": "doublet", "⟨S²⟩_in_ωB97M-V": 0.751, "starts_relaxed": {"by the learned potential": 32, "by DFT, until clearly higher": 1}, "in_PBE0-D3(BJ)": {"bonds_to_the_centre": [{"ligand": "NH2", "count": 1, "distances_Å": {"Zr–N": 2.041}, "bond_order": 1.06, "relaxed_force_constant_N_per_m": 289, "ligand's_intrinsic_charge_e": -0.37}, {"ligand": "OMe", "count": 2, "distances_Å": {"Zr–O": 1.921}, "bond_order": 1.0, "relaxed_force_constant_N_per_m": 374, "ligand's_intrinsic_charge_e": -0.39}], "angles_degrees": {"N–Zr–O": [116], "O–Zr–O": [127]}, "centre's_charge_e": {"intrinsic": 1.14, "Bader": 2.0}, "centre's_intrinsic_spin_population": 1.05, "dipole_moment_D": 0.5, "highest_filled_level_eV": -4.25, "orbital_gap_eV": 3.14, "zero_point_energy_kJ_per_mol": 280.7, "entropy_at_298_K_J_per_mol_K": 438, "strongest_harmonic_infrared_bands_[cm⁻¹,km/mol]": [[622, 148], [1202, 709], [1232, 211], [3009, 228], [3077, 136]], "atoms_Å": "Zr 0.000 0.000 0.000; N 1.173 -1.417 -0.885; H 1.063 -2.419 -0.807; H 1.966 -1.241 -1.487; C -2.547 -0.934 1.884; O -1.453 -0.648 1.078; H -3.481 -0.790 1.332; H -2.565 -0.282 2.764; H -2.509 -1.972 2.228; C 0.635 3.200 -0.509; O 0.459 1.830 -0.361; H 1.700 3.450 -0.521; H 0.163 3.749 0.312; H 0.193 3.544 -1.449"}}, {"species": "OMe", "name": "methoxyl radical", "formula": "CH3O", "smiles": "C[O]", "spin": "doublet", "⟨S²⟩_in_ωB97M-V": 0.754}], "run_times": ["search over shapes, conformers and spins, with the learned potential OrbMol-v2, 3 runs (5 to 19 atoms): 16 to 127 s each on 4 vCPUs (AMD EPYC).", "PBE0-D3(BJ) relaxations and vibrations, in the DFT code, 2 runs (14 to 19 atoms): 219 to 277 s each on 8 vCPUs (AMD EPYC).", "single points in four functionals, with PBE0's charges and bond orders, in the DFT code, 2 runs (14 to 19 atoms): 129 to 165 s each on 8 vCPUs (AMD EPYC).", "PBE0-D3(BJ) relaxations and vibrations, in the DFT code (5 atoms): 26 s on 4 vCPUs (AMD EPYC).", "single points in four functionals, with PBE0's charges and bond orders, in the DFT code (5 atoms): 17 s on 4 vCPUs (AMD EPYC).", "PBE0 single points without and with spin–orbit coupling, in the DFT code (19 atoms): 15 s on 8 vCPUs (AMD EPYC).", "CCSD(T) in a triple-zeta basis, and MP2 in a quadruple-zeta one, in the DFT code, 2 runs (14 to 19 atoms): 662 to 884 s each on 16 vCPUs (AMD EPYC).", "PBE0 single points without and with spin–orbit coupling, in the DFT code, 2 runs (5 to 14 atoms): 7 to 127 s each on 4 vCPUs (AMD EPYC).", "CCSD(T) in a triple-zeta basis, and MP2 in a quadruple-zeta one, in the DFT code (5 atoms): 16 s on 4 vCPUs (AMD EPYC).", "PBE0-D3(BJ) single points of the two unrelaxed fragments, in the DFT code (14 atoms): 27 s on 4 vCPUs (AMD EPYC)."]}